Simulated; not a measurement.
{"pair": "Se–In", "atomic_numbers": [34, 49], "series": ["Short-range repulsion between Se and another atom", "Short-range repulsion between In and another atom"], "about": "The energy of two neutral atoms as they're pushed together, over that of the separate atoms in the same method. It sets how an ion scatters and slows in plasma etching, sputtering and implantation. Each value is that of the lowest electronic state found with the nuclei at rest. A real collision can be too fast to stay in that state, and can eject electrons, and in a solid the neighbours change the last few eV.", "method": "All-electron calculations in PySCF, spin-unrestricted, with scalar relativity (spin-free X2C), Gaussian nuclei, density fitting and no spin–orbit coupling. The basis is Dyall's uncontracted all-electron triple-zeta one, to which we added even-tempered diffuse functions, and d and f functions in its gaps. It has no counterpoise correction. Of the functionals, r²SCAN is the main one, and only ωB97M-V has a term for dispersion.", "search": "At each distance r²SCAN searched the spins and the numbers of filled σ, π, δ and φ orbitals, in the like double-zeta basis, with real orbitals and the symmetry C2v. It moved one electron at a time, tried the neighbouring distances' configurations and orbitals, and tried opposite spins on the two atoms. The other methods ranked up to twelve of its configurations within 2 eV of its lowest, in that basis. Its own lowest few and each of theirs were then run in the triple-zeta basis, where each method gives its lowest. They all start from r²SCAN's orbitals, so they can miss a state that it puts higher or lacks, as where Hartree–Fock would part the two spins further, or slide into another of the same symmetry. No solution's stability was tested, so one may be a saddle point, and too high. For each free atom, up to eight within 2 eV were run in every method. A d-block atom was also run from every high-spin filling of its s and d orbitals, and of their hybrids. Under about 100 eV, Hartree–Fock then made a like search of its own for the pair, and gives the lower of its two results. MP2 and CCSD(T) weren't run on that search's states.", "correlated_methods": "CCSD(T) is unrestricted MP2 in the triple-zeta basis, plus the difference between CCSD(T) and MP2 in the double-zeta one, without its highest empty orbitals. For the pair it's the lowest over the configurations that are lowest in r²SCAN, ωB97M-V or MP2. A run with an amplitude over 0.6 has broken down, and isn't counted, for the pair or for an atom. CCSD(T) also needs the same Hartree–Fock determinant in both bases. So under 100 eV it isn't given where a jump in the difference between their MP2 correlation energies suggests otherwise, as at about 0.2% of points. MP2 and CCSD(T) correlate the outer 19 of the 83 electrons, and are given only at distances where a gap still lies between those and the rest. In MP2 tests of four heavy pairs that freeze shallow shells, that raised the repulsion by up to 4% at 20 to 110 eV, and by up to 16% at a few eV.", "formulas": "ZBL, Kr–C and Molière aren't calculations of this pair. They're the general screened Coulomb formulas that simulators of sputtering and implantation use, with the last two on Firsov's screening length, as in SDTrimSP's manual (Mutzke et al., report IPP 2019-02).", "numerical_checks": "A sample of 89 pairs was searched again, about twice as widely. Atoms with open d shells are the hardest to search, and there is one such atom in 39 of those pairs, and two in 14. Of the sample's 1845 distances, the second search was over 0.05 eV lower at 5 (at worst by 0.08 eV, for Mg–La at 2.2 Å, or 4% of its energy of 2.11 eV), and the first at 4 (at worst by 0.12 eV, for Br–Zr at 2 Å, or 7.1% of its energy of -1.67 eV). At 24 test geometries of 12 pairs, a much finer grid, exact integrals on the same density, and dropping fewer nearly dependent functions each moved r²SCAN's repulsion by at most 0.004 eV, and at most 0.7%.", "lab_check": "This sort of pair hasn't been checked against measurements, which we have only for pairs of noble gases. Pairs of noble gases missed our check against 26 curves of 14 pairs, which were fitted to the scattering of fast beams between 1954 and 1974, and mostly come from one review (Leonas, Sov. Phys. Usp. 15, 266 (1973)). At the middles of those curves, from 0.4 to 78 eV, r²SCAN's closest approach is off by a mean 5.4% (the mark was 5%, the signed mean is +3.7% and the worst 13%), CCSD(T)'s by 5.4% and the ZBL formula's by 9.7%. In its changes between pairs, of a mean 0.61 Å, r²SCAN is off by 21% (the mark was a third), with the right sign in 219 of the 222 over 0.1 Å.", "doubts": ["Some of these results are doubtful; see the notes after them."], "free_atoms_in_r²SCAN": {"Se": {"spin": 2, "highest_filled_level_eV": -5.98}, "In": {"spin": 1, "highest_filled_level_eV": -3.06}}, "energies_eV": [{"distance_Å": 0.3, "r²SCAN": 10033.5, "LDA": 10007.4, "PBE0": 10027.2, "ωB97M-V": 10033.0, "Hartree–Fock": 10045.8, "ZBL": 10292.6, "Kr–C": 9842.3, "Molière": 10418.2}, {"distance_Å": 0.35, "r²SCAN": 6778.0, "LDA": 6756.2, "PBE0": 6773.3, "ωB97M-V": 6778.4, "Hartree–Fock": 6790.5, "ZBL": 6901.9, "Kr–C": 6596.6, "Molière": 7300.7}, {"distance_Å": 0.4, "r²SCAN": 4800.7, "LDA": 4783.0, "PBE0": 4798.2, "ωB97M-V": 4801.9, "Hartree–Fock": 4815.0, "ZBL": 4789.9, "Kr–C": 4564.6, "Molière": 5276.8}, {"distance_Å": 0.45, "r²SCAN": 3387.2, "LDA": 3374.3, "PBE0": 3384.9, "ωB97M-V": 3388.2, "Hartree–Fock": 3394.9, "MP2": 3392.7, "CCSD(T)": 3392.8, "ZBL": 3416.8, "Kr–C": 3240.8, "Molière": 3898.9}, {"distance_Å": 0.5, "r²SCAN": 2427.4, "LDA": 2416.4, "PBE0": 2425.5, "ωB97M-V": 2428.1, "Hartree–Fock": 2433.4, "MP2": 2430.6, "CCSD(T)": 2430.7, "ZBL": 2492.4, "Kr–C": 2350.7, "Molière": 2927.9}, {"distance_Å": 0.6, "r²SCAN": 1355.0, "LDA": 1346.4, "PBE0": 1354.2, "ωB97M-V": 1355.9, "Hartree–Fock": 1361.0, "MP2": 1358.4, "CCSD(T)": 1358.5, "ZBL": 1397.4, "Kr–C": 1301.8, "Molière": 1708.7}, {"distance_Å": 0.7, "r²SCAN": 812.9, "LDA": 806.0, "PBE0": 812.4, "ωB97M-V": 814.0, "Hartree–Fock": 820.0, "MP2": 816.3, "CCSD(T)": 816.9, "ZBL": 825.7, "Kr–C": 760.0, "Molière": 1029.2}, {"distance_Å": 0.8, "r²SCAN": 498.4, "LDA": 493.0, "PBE0": 498.2, "ωB97M-V": 499.5, "Hartree–Fock": 504.6, "MP2": 501.4, "CCSD(T)": 502.1, "ZBL": 507.3, "Kr–C": 461.3, "Molière": 633.6}, {"distance_Å": 0.9, "r²SCAN": 303.8, "LDA": 299.6, "PBE0": 303.8, "ωB97M-V": 304.8, "Hartree–Fock": 308.6, "MP2": 305.7, "CCSD(T)": 306.4, "ZBL": 321.3, "Kr–C": 288.1, "Molière": 396.4}, {"distance_Å": 1.0, "r²SCAN": 186.6, "LDA": 183.3, "PBE0": 186.7, "ωB97M-V": 187.4, "Hartree–Fock": 190.4, "MP2": 187.6, "CCSD(T)": 188.3, "ZBL": 208.7, "Kr–C": 183.9, "Molière": 251.2}, {"distance_Å": 1.1, "r²SCAN": 116.8, "LDA": 114.1, "PBE0": 117.0, "ωB97M-V": 117.5, "Hartree–Fock": 120.1, "MP2": 117.3, "CCSD(T)": 118.0, "ZBL": 138.6, "Kr–C": 119.3, "Molière": 160.7}, {"distance_Å": 1.2, "r²SCAN": 74.36, "LDA": 72.08, "PBE0": 74.57, "ωB97M-V": 74.98, "Hartree–Fock": 77.39, "MP2": 74.63, "CCSD(T)": 75.28, "ZBL": 93.83, "Kr–C": 78.33, "Molière": 103.7}, {"distance_Å": 1.3, "r²SCAN": 47.7, "LDA": 45.7, "PBE0": 47.92, "ωB97M-V": 48.25, "Hartree–Fock": 50.6, "MP2": 47.88, "CCSD(T)": 48.5, "ZBL": 64.66, "Kr–C": 51.95, "Molière": 67.41}, {"distance_Å": 1.4, "r²SCAN": 30.4, "LDA": 28.62, "PBE0": 30.62, "ωB97M-V": 30.89, "Hartree–Fock": 33.17, "MP2": 30.56, "CCSD(T)": 31.13, "ZBL": 45.28, "Kr–C": 34.72, "Molière": 44.07}, {"distance_Å": 1.5, "r²SCAN": 18.89, "LDA": 17.3, "PBE0": 19.1, "ωB97M-V": 19.32, "Hartree–Fock": 21.5, "MP2": 19.06, "CCSD(T)": 19.57, "ZBL": 32.18, "Kr–C": 23.35, "Molière": 28.96}, {"distance_Å": 1.6, "r²SCAN": 11.11, "LDA": 9.704, "PBE0": 11.32, "ωB97M-V": 11.51, "Hartree–Fock": 13.56, "MP2": 11.31, "CCSD(T)": 11.75, "ZBL": 23.18, "Kr–C": 15.79, "Molière": 19.11}, {"distance_Å": 1.8, "r²SCAN": 2.33, "LDA": 1.213, "PBE0": 2.52, "ωB97M-V": 2.688, "Hartree–Fock": 4.461, "MP2": 2.564, "CCSD(T)": 2.868, "ZBL": 12.46, "Kr–C": 7.312, "Molière": 8.42}, {"distance_Å": 2.0, "r²SCAN": -1.472, "LDA": -2.387, "PBE0": -1.29, "ωB97M-V": -1.124, "Hartree–Fock": 0.449, "MP2": -1.21, "CCSD(T)": -1.012, "ZBL": 6.966, "Kr–C": 3.431, "Molière": 3.756}, {"distance_Å": 2.2, "r²SCAN": -2.859, "LDA": -3.655, "PBE0": -2.689, "ωB97M-V": -2.516, "Hartree–Fock": -1.056, "MP2": -2.584, "CCSD(T)": -2.462, "ZBL": 4.017, "Kr–C": 1.627, "Molière": 1.692}], "closest_approach": {"about": "The turning point of a head-on collision with that energy in the centre-of-mass frame, by interpolating each method's energies.", "values": [{"energy_eV": 1, "distance_Å": {"r²SCAN": 1.852, "LDA": 1.808, "PBE0": 1.86, "ωB97M-V": 1.867, "Hartree–Fock": 1.958, "MP2": 1.863, "CCSD(T)": 1.875, "ZBL": 2.743, "Kr–C": 2.332, "Molière": 2.333}, "formulas'_errors_in_%_of_r²SCAN's_distance": {"ZBL": 48.1, "Kr–C": 25.9, "Molière": 26.0}, "of_the_methods_but_Hartree–Fock": {"spread_in_%_of_r²SCAN's_distance": 3.6, "against_ZBL": "all stop the atoms closer together"}}, {"energy_eV": 3, "distance_Å": {"r²SCAN": 1.777, "LDA": 1.741, "PBE0": 1.783, "ωB97M-V": 1.789, "Hartree–Fock": 1.854, "MP2": 1.785, "CCSD(T)": 1.795, "ZBL": 2.31, "Kr–C": 2.036, "Molière": 2.056}, "formulas'_errors_in_%_of_r²SCAN's_distance": {"ZBL": 30.0, "Kr–C": 14.6, "Molière": 15.7}, "of_the_methods_but_Hartree–Fock": {"spread_in_%_of_r²SCAN's_distance": 3.1, "against_ZBL": "all stop the atoms closer together"}}, {"energy_eV": 10, "distance_Å": {"r²SCAN": 1.618, "LDA": 1.595, "PBE0": 1.621, "ωB97M-V": 1.625, "Hartree–Fock": 1.661, "MP2": 1.621, "CCSD(T)": 1.629, "ZBL": 1.874, "Kr–C": 1.718, "Molière": 1.758}, "formulas'_errors_in_%_of_r²SCAN's_distance": {"ZBL": 15.8, "Kr–C": 6.2, "Molière": 8.6}, "of_the_methods_but_Hartree–Fock": {"spread_in_%_of_r²SCAN's_distance": 2.1, "against_ZBL": "all stop the atoms closer together"}}, {"energy_eV": 30, "distance_Å": {"r²SCAN": 1.403, "LDA": 1.39, "PBE0": 1.404, "ωB97M-V": 1.406, "Hartree–Fock": 1.423, "MP2": 1.404, "CCSD(T)": 1.408, "ZBL": 1.521, "Kr–C": 1.437, "Molière": 1.492}, "formulas'_errors_in_%_of_r²SCAN's_distance": {"ZBL": 8.4, "Kr–C": 2.4, "Molière": 6.3}, "of_the_methods_but_Hartree–Fock": {"spread_in_%_of_r²SCAN's_distance": 1.3, "against_ZBL": "all stop the atoms closer together"}}, {"energy_eV": 100, "distance_Å": {"r²SCAN": 1.134, "LDA": 1.129, "PBE0": 1.134, "ωB97M-V": 1.136, "Hartree–Fock": 1.141, "MP2": 1.135, "CCSD(T)": 1.136, "ZBL": 1.183, "Kr–C": 1.142, "Molière": 1.208}, "formulas'_errors_in_%_of_r²SCAN's_distance": {"ZBL": 4.3, "Kr–C": 0.7, "Molière": 6.6}, "of_the_methods_but_Hartree–Fock": {"spread_in_%_of_r²SCAN's_distance": 0.7, "against_ZBL": "all stop the atoms closer together"}}, {"energy_eV": 300, "distance_Å": {"r²SCAN": 0.903, "LDA": 0.9, "PBE0": 0.903, "ωB97M-V": 0.903, "Hartree–Fock": 0.906, "MP2": 0.904, "CCSD(T)": 0.904, "ZBL": 0.916, "Kr–C": 0.891, "Molière": 0.961}, "formulas'_errors_in_%_of_r²SCAN's_distance": {"ZBL": 1.4, "Kr–C": -1.3, "Molière": 6.4}, "of_the_methods_but_Hartree–Fock": {"spread_in_%_of_r²SCAN's_distance": 0.5, "against_ZBL": "all stop the atoms closer together"}}, {"energy_eV": 1000, "distance_Å": {"r²SCAN": 0.659, "LDA": 0.657, "PBE0": 0.658, "ωB97M-V": 0.659, "Hartree–Fock": 0.66, "MP2": 0.659, "CCSD(T)": 0.659, "ZBL": 0.663, "Kr–C": 0.648, "Molière": 0.706}, "formulas'_errors_in_%_of_r²SCAN's_distance": {"ZBL": 0.6, "Kr–C": -1.6, "Molière": 7.2}, "of_the_methods_but_Hartree–Fock": {"spread_in_%_of_r²SCAN's_distance": 0.3, "against_ZBL": "all stop the atoms closer together"}}, {"energy_eV": 3000, "distance_Å": {"r²SCAN": 0.4679, "LDA": 0.4673, "PBE0": 0.4678, "ωB97M-V": 0.4679, "Hartree–Fock": 0.4682, "MP2": 0.4679, "CCSD(T)": 0.4679, "ZBL": 0.4702, "Kr–C": 0.4617, "Molière": 0.4957}, "formulas'_errors_in_%_of_r²SCAN's_distance": {"ZBL": 0.5, "Kr–C": -1.3, "Molière": 5.9}, "of_the_methods_but_Hartree–Fock": {"spread_in_%_of_r²SCAN's_distance": 0.1, "against_ZBL": "all stop the atoms closer together"}}]}, "momentum_transfer_cross_section": {"about": "The classical scattering integral of 1 − cos θ over the impact area, at that energy in the centre-of-mass frame, by our own quadrature. A calculated curve counts only where it's positive, so the pair's attraction is left out. The nuclear stopping is the energy that the moving atom loses to one at rest, integrated over the impact area, and so is that area times half its loss in a head-on collision. It's for the elements' mean masses, and leaves out electronic stopping.", "values": [{"energy_eV": 100, "area_Å²": {"r²SCAN": 4.66, "LDA": 4.61, "PBE0": 4.67, "ωB97M-V": 4.67, "Hartree–Fock": 4.73, "MP2": 4.66, "CCSD(T)": 4.68, "ZBL": 5.11, "Kr–C": 4.71, "Molière": 5.21}, "formulas'_errors_in_%_of_r²SCAN's_area": {"ZBL": 9.7, "Kr–C": 1.1, "Molière": 11.8}, "nuclear_stopping": {"Se on In": {"energy_in_the_laboratory_eV": 169, "eV_Å²": {"r²SCAN": 380.0, "ZBL": 417.0}}, "In on Se": {"energy_in_the_laboratory_eV": 245, "eV_Å²": {"r²SCAN": 552.0, "ZBL": 606.0}}}}, {"energy_eV": 300, "area_Å²": {"r²SCAN": 3.0, "LDA": 2.98, "PBE0": 3.0, "ωB97M-V": 3.0, "Hartree–Fock": 3.02, "MP2": 3.01, "CCSD(T)": 3.01, "ZBL": 3.13, "Kr–C": 2.96, "Molière": 3.39}, "formulas'_errors_in_%_of_r²SCAN's_area": {"ZBL": 4.4, "Kr–C": -1.4, "Molière": 13.1}, "nuclear_stopping": {"Se on In": {"energy_in_the_laboratory_eV": 506, "eV_Å²": {"r²SCAN": 734.0, "ZBL": 766.0}}, "In on Se": {"energy_in_the_laboratory_eV": 736, "eV_Å²": {"r²SCAN": 1070.0, "ZBL": 1110.0}}}}, {"energy_eV": 1000, "area_Å²": {"r²SCAN": 1.69, "LDA": 1.68, "PBE0": 1.69, "ωB97M-V": 1.69, "Hartree–Fock": 1.7, "MP2": 1.7, "CCSD(T)": 1.7, "ZBL": 1.7, "Kr–C": 1.62, "Molière": 1.92}, "formulas'_errors_in_%_of_r²SCAN's_area": {"ZBL": 0.5, "Kr–C": -4.0, "Molière": 13.6}, "nuclear_stopping": {"Se on In": {"energy_in_the_laboratory_eV": 1688, "eV_Å²": {"r²SCAN": 1380.0, "ZBL": 1390.0}}, "In on Se": {"energy_in_the_laboratory_eV": 2454, "eV_Å²": {"r²SCAN": 2000.0, "ZBL": 2020.0}}}}, {"energy_eV": 3000, "area_Å²": {"r²SCAN": 0.881, "LDA": 0.879, "PBE0": 0.881, "ωB97M-V": 0.882, "Hartree–Fock": 0.883, "MP2": 0.883, "CCSD(T)": 0.883, "ZBL": 0.893, "Kr–C": 0.859, "Molière": 1.01}, "formulas'_errors_in_%_of_r²SCAN's_area": {"ZBL": 1.3, "Kr–C": -2.6, "Molière": 14.6}, "nuclear_stopping": {"Se on In": {"energy_in_the_laboratory_eV": 5063, "eV_Å²": {"r²SCAN": 2160.0, "ZBL": 2180.0}}, "In on Se": {"energy_in_the_laboratory_eV": 7362, "eV_Å²": {"r²SCAN": 3130.0, "ZBL": 3180.0}}}}]}, "electronic_states": {"about": "In r²SCAN. The screening is the energy as a share of the bare nuclei's repulsion. The spin is the excess of electrons with one spin over those with the other, or 2S. Where S² is well over S(S + 1), the determinant mixes several spin states, and its spin needn't be the true ground state's. Other methods' spins are given where their lowest configuration's differs. A dipole is positive if the second atom's end is. The next configuration's energy is over the lowest's, and is given only where one that was run lies within 1 eV. It has to differ in its numbers of σ, π, δ or φ electrons, or of doubly filled orbitals.", "values": [{"distance_Å": 0.3, "screening": 0.125, "electrons": "31 σ, 36 π, 12 δ, 4 φ", "spin": 1, "S²": 0.75, "highest_filled_level_eV": -2.15, "dipole_D": 3.2, "next_configuration_eV": 0.32, "starts_tried": 10}, {"distance_Å": 0.35, "screening": 0.0989, "electrons": "31 σ, 36 π, 12 δ, 4 φ", "spin": 1, "S²": 0.75, "highest_filled_level_eV": -2.27, "dipole_D": -1.37, "starts_tried": 21}, {"distance_Å": 0.4, "screening": 0.08, "electrons": "32 σ, 36 π, 12 δ, 3 φ", "spin": 1, "S²": 0.98, "highest_filled_level_eV": -0.6, "dipole_D": -2.36, "spin_in_other_methods": {"Hartree–Fock": 3}, "next_configuration_eV": 0.88, "starts_tried": 32}, {"distance_Å": 0.45, "screening": 0.0635, "electrons": "33 σ, 36 π, 13 δ, 1 φ", "spin": 3, "S²": 3.75, "highest_filled_level_eV": -1.87, "dipole_D": -2.46, "starts_tried": 22}, {"distance_Å": 0.5, "screening": 0.0506, "electrons": "34 σ, 36 π, 13 δ", "spin": 1, "S²": 0.82, "highest_filled_level_eV": -3.09, "dipole_D": -3.41, "next_configuration_eV": 0.21, "starts_tried": 23}, {"distance_Å": 0.6, "screening": 0.0339, "electrons": "34 σ, 36 π, 13 δ", "spin": 3, "S²": 3.75, "highest_filled_level_eV": -2.25, "dipole_D": 0.16, "spin_in_other_methods": {"LDA": 1, "PBE0": 1, "ωB97M-V": 1, "MP2": 1, "CCSD(T)": 1}, "next_configuration_eV": 0.09, "starts_tried": 18}, {"distance_Å": 0.7, "screening": 0.0237, "electrons": "35 σ, 36 π, 12 δ", "spin": 1, "S²": 0.76, "highest_filled_level_eV": -2.34, "dipole_D": -1.09, "starts_tried": 13}, {"distance_Å": 0.8, "screening": 0.0166, "electrons": "35 σ, 36 π, 12 δ", "spin": 1, "S²": 0.75, "highest_filled_level_eV": -2.19, "dipole_D": -1.15, "starts_tried": 9}, {"distance_Å": 0.9, "screening": 0.0114, "electrons": "35 σ, 36 π, 12 δ", "spin": 1, "S²": 0.75, "highest_filled_level_eV": -2.43, "dipole_D": -0.85, "starts_tried": 6}, {"distance_Å": 1.0, "screening": 0.00778, "electrons": "35 σ, 36 π, 12 δ", "spin": 1, "S²": 0.75, "highest_filled_level_eV": -2.83, "dipole_D": -0.67, "starts_tried": 6}, {"distance_Å": 1.1, "screening": 0.00536, "electrons": "35 σ, 36 π, 12 δ", "spin": 1, "S²": 0.75, "highest_filled_level_eV": -3.27, "dipole_D": -0.44, "starts_tried": 6}, {"distance_Å": 1.2, "screening": 0.00372, "electrons": "35 σ, 36 π, 12 δ", "spin": 1, "S²": 0.75, "highest_filled_level_eV": -3.68, "dipole_D": -0.17, "starts_tried": 6}, {"distance_Å": 1.3, "screening": 0.00258, "electrons": "35 σ, 36 π, 12 δ", "spin": 1, "S²": 0.75, "highest_filled_level_eV": -4.07, "dipole_D": 0.11, "starts_tried": 6}, {"distance_Å": 1.4, "screening": 0.00177, "electrons": "35 σ, 36 π, 12 δ", "spin": 1, "S²": 0.75, "highest_filled_level_eV": -4.44, "dipole_D": 0.42, "starts_tried": 6}, {"distance_Å": 1.5, "screening": 0.00118, "electrons": "35 σ, 36 π, 12 δ", "spin": 1, "S²": 0.75, "highest_filled_level_eV": -4.78, "dipole_D": 0.76, "starts_tried": 6}, {"distance_Å": 1.6, "screening": 0.000741, "electrons": "35 σ, 36 π, 12 δ", "spin": 1, "S²": 0.75, "highest_filled_level_eV": -5.1, "dipole_D": 1.11, "starts_tried": 7}, {"distance_Å": 1.8, "screening": 0.000175, "electrons": "35 σ, 36 π, 12 δ", "spin": 1, "S²": 0.76, "highest_filled_level_eV": -5.63, "dipole_D": 1.83, "starts_tried": 6}, {"distance_Å": 2.0, "screening": -0.000123, "electrons": "35 σ, 36 π, 12 δ", "spin": 1, "S²": 0.76, "highest_filled_level_eV": -6.01, "dipole_D": 2.55, "starts_tried": 6}, {"distance_Å": 2.2, "screening": -0.000262, "electrons": "35 σ, 36 π, 12 δ", "spin": 1, "S²": 0.76, "highest_filled_level_eV": -6.04, "dipole_D": 3.22, "next_configuration_eV": 0.98, "starts_tried": 7}]}, "convergence_with_the_basis": [{"distance_Å": 0.45, "r²SCAN_eV": {"double_zeta": 3418.3, "triple_zeta": 3387.2, "quadruple_zeta": 3381.6}, "triple_over_quadruple_in_%": 0.2}, {"distance_Å": 0.9, "r²SCAN_eV": {"double_zeta": 306.2, "triple_zeta": 303.8, "quadruple_zeta": 303.0}, "triple_over_quadruple_in_%": 0.3}, {"distance_Å": 1.4, "r²SCAN_eV": {"double_zeta": 30.74, "triple_zeta": 30.4, "quadruple_zeta": 30.27}, "triple_over_quadruple_in_%": 0.4}, {"distance_Å": 1.8, "r²SCAN_eV": {"double_zeta": 2.382, "triple_zeta": 2.33, "quadruple_zeta": 2.297}, "triple_over_quadruple_in_%": 1.4}], "against_VASP": {"about": "How close VASP's PAW files can come. These are other runs than those above: r²SCAN without spin and with Fermi smearing of 0.3 eV, for the pair and its atoms, so that both codes treat spin and occupations alike. The values are free energies. VASP had its PBE-made files, a cubic box of 11 Å and the stated cutoff. Its error is against PySCF with all electrons, and includes those of its frozen cores, its overlapping spheres, its cutoff and its box, and that of PySCF's basis. The box's reached 3.5% in tests with Cs, at 3 eV. VASP's error is given as a percentage only where the all-electron repulsion is over 3 eV. A null is a run that didn't converge or finish, as VASP's may not where its spheres overlap far.", "values": [{"distance_Å": 1.0, "all_electrons_eV": 186.7, "VASP_eV": {"Se and In at 400 eV": 111.2, "Se and In_d at 400 eV": 135.2, "Se_sv_GW and In_sv_GW at 900 eV": 197.7}, "error_in_%": {"Se and In at 400 eV": -40.4, "Se and In_d at 400 eV": -27.6, "Se_sv_GW and In_sv_GW at 900 eV": 5.9}}, {"distance_Å": 1.1, "all_electrons_eV": 116.9, "VASP_eV": {"Se and In at 400 eV": 85.71, "Se and In_d at 400 eV": 95.17, "Se_sv_GW and In_sv_GW at 900 eV": 117.8}, "error_in_%": {"Se and In at 400 eV": -26.7, "Se and In_d at 400 eV": -18.6, "Se_sv_GW and In_sv_GW at 900 eV": 0.8}}, {"distance_Å": 1.2, "all_electrons_eV": 74.43, "VASP_eV": {"Se and In at 400 eV": 64.62, "Se and In_d at 400 eV": 66.97, "Se_sv_GW and In_sv_GW at 900 eV": 73.81}, "error_in_%": {"Se and In at 400 eV": -13.2, "Se and In_d at 400 eV": -10.0, "Se_sv_GW and In_sv_GW at 900 eV": -0.8}}, {"distance_Å": 1.3, "all_electrons_eV": 47.79, "VASP_eV": {"Se and In at 400 eV": 47.21, "Se and In_d at 400 eV": 46.27, "Se_sv_GW and In_sv_GW at 900 eV": 47.45}, "error_in_%": {"Se and In at 400 eV": -1.2, "Se and In_d at 400 eV": -3.2, "Se_sv_GW and In_sv_GW at 900 eV": -0.7}}, {"distance_Å": 1.4, "all_electrons_eV": 30.5, "VASP_eV": {"Se and In at 400 eV": 33.05, "Se and In_d at 400 eV": 30.75, "Se_sv_GW and In_sv_GW at 900 eV": 30.4}, "error_in_%": {"Se and In at 400 eV": 8.4, "Se and In_d at 400 eV": 0.8, "Se_sv_GW and In_sv_GW at 900 eV": -0.3}}, {"distance_Å": 1.5, "all_electrons_eV": 19.01, "VASP_eV": {"Se and In at 400 eV": 21.9, "Se and In_d at 400 eV": 19.4, "Se_sv_GW and In_sv_GW at 900 eV": 18.95}, "error_in_%": {"Se and In at 400 eV": 15.2, "Se and In_d at 400 eV": 2.1, "Se_sv_GW and In_sv_GW at 900 eV": -0.3}}, {"distance_Å": 1.6, "all_electrons_eV": 11.25, "VASP_eV": {"Se and In at 400 eV": 13.5, "Se and In_d at 400 eV": 11.42, "Se_sv_GW and In_sv_GW at 900 eV": 11.18}, "error_in_%": {"Se and In at 400 eV": 20.0, "Se and In_d at 400 eV": 1.6, "Se_sv_GW and In_sv_GW at 900 eV": -0.6}}, {"distance_Å": 1.8, "all_electrons_eV": 2.465, "VASP_eV": {"Se and In at 400 eV": 3.313, "Se and In_d at 400 eV": 2.421, "Se_sv_GW and In_sv_GW at 900 eV": 2.41}}, {"distance_Å": 2.0, "all_electrons_eV": -1.37, "VASP_eV": {"Se and In at 400 eV": -1.111, "Se and In_d at 400 eV": -1.409, "Se_sv_GW and In_sv_GW at 900 eV": -1.402}}, {"distance_Å": 2.2, "all_electrons_eV": -2.866, "VASP_eV": {"Se and In at 400 eV": -2.769, "Se and In_d at 400 eV": -2.884, "Se_sv_GW and In_sv_GW at 900 eV": -2.887}}]}, "notes_on_the_results": {"doubts": ["At 0.4 Å the outermost electron's level is bound by under 1 eV, if at all, so the basis may hold it too tightly."]}, "run_times": ["a free atom's levels in PySCF, in r²SCAN and then Hartree–Fock, to choose its frozen core, 2 runs (1 atoms): 3 to 7 s each on 16 vCPUs (AMD EPYC).", "all-electron runs of a free atom in PySCF: a search of its configurations in r²SCAN, and then LDA, PBE0, ωB97M-V, Hartree–Fock, MP2 and CCSD(T), 2 runs (1 atoms): 16 to 30 s each on 16 vCPUs (AMD EPYC).", "all-electron runs of the pair at each distance in PySCF: a search of its configurations in r²SCAN, and then LDA, PBE0, ωB97M-V, Hartree–Fock, MP2 and CCSD(T) (2 atoms): 2,498 s on 32 vCPUs (AMD EPYC).", "a search of the pair's configurations, in all-electron Hartree–Fock in PySCF (2 atoms): 485 s on 16 vCPUs (AMD EPYC).", "all-electron r²SCAN single points without spin in PySCF, of the pair and its atoms (2 atoms): 119 s on 16 vCPUs (AMD EPYC)."]}